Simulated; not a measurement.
{"film": "amorphous In–Ga–Zn oxide (In:Ga:Zn = 1:3:2)", "defect": "an oxygen vacancy", "method": "Plane-wave PAW DFT in VASP 6.6.1, with the potentials In_d, Ga_d_GW, Zn, O and H, at 450 eV, in a periodic amorphous cell of about 72 metal atoms, made self-consistent at the one k-point (¼, ¼, ¼). Each run begins with a rough one in PBEsol, which in a charged cell gives a BRMIX warning, as it starts from neutral atoms. Every run is a single point at a structure that r²SCAN relaxed in our DFT code, in a cell that a learned potential had quenched. A defect's structure is a minimum from a search about one site. It needn't be the lowest there, nor its charge the stable one. The cell has one defect for about 100 O, and a uniform background cancels any charge. Its O are matched to the perfect film's by the least movement, which also names any vacant site, and a distance from the defect is from the nearest of that site and its H. r²SCAN and LAK are meta-GGAs, and HSE06 is a screened hybrid. A shift is a core electron's binding energy, as XPS sees it, less its element's mean in the perfect cell. An initial-state shift has no hole, and is that of the depth of r²SCAN's 1s level, for the metals too. A shift with the hole comes from the cost in total energy of taking an electron from one atom's O 1s, In 3d, Ga 2p or Zn 2p shell and out of the cell, while the valence electrons relax, without spin, and the atoms and the other core electrons are held. That cost less the 1s level's depth is set against its mean over eight O, or two atoms of that metal, drawn at random from the perfect cell, and the difference is added to the initial-state shift. A defect's cell is aligned with the perfect one on the levels of the half of the atoms that lie furthest from the defect. The atoms described are any hydroxyl's O, the nearest metal to any H on metal and, where electrons are trapped, the nearby metal or pair of metals whose spheres gain most s electrons in r²SCAN. Beside an H, those must also match the metals that hold the electrons in our DFT code. If that leaves no O or no metal, the most changed one is added, which is that within 4 Å whose 1s level the defect moves most, up or down. In, Ga and Zn count as bonded to O within 2.65, 2.35 and 2.5 Å, and to H within 2.45, 2.2 and 2.25, and H to O within 1.3.", "film's_making": "The film is modelled by 8 cubic, periodic and stoichiometric cells of 168 atoms, with no surface and no hydrogen of their own. A learned potential cooled each from a melt, at 10 K/ps from 1,900 to 700 K, at no pressure. r²SCAN relaxed the cells to zero pressure, though a cube keeps a shear stress of about 1 GPa, and aged them: it put a vacancy (neutral, and +2) or a proton at each O, or a hydride beside each metal atom, relaxed, undid that and relaxed again, and kept any form that was over 0.04 eV lower with no O–O or metal–metal bond. A wider search can still find lower ones. A sputtered or ALD film isn't made so, and its structure may differ.", "known_errors": "An initial-state shift can have the wrong sign beside a defect: in our first 450 or so defects, r²SCAN's hole added 0.4 to 1.0 eV at a hydroxyl, and took 0.3 to 1.0 eV from a metal with trapped electrons, 0.2 ± 0.1 from a hydride's metal and 0.1 ± 0.2 from an O beside a vacancy. Beside a charged defect that was alone, with no free carriers, the shifts would be roughly 0.2 eV higher for each positive charge and lower for each negative one, which can be 100% of them, and that isn't added. The few drawn atoms leave the zero of the shifts with a hole unsure by about 0.04 eV, or 8% of a shift of 0.5 eV. In five defects' cells, a cutoff of 600 eV or four k-points moved r²SCAN's shifts by at most 0.01 eV, or 2% of their mean size. Between gases, such shifts were within about 5% of those of PySCF with all electrons, though each metal had only two or three gases. No larger cell was tried, and no second code has repeated a film.", "lab_check": "Against hydroxyls' measured O 1s shifts in eight crystalline hydroxides and oxyhydroxides, r²SCAN's were 14% (0.16 eV) off on average, mostly too small, which passes our bar of 25%. LAK's and HSE06's were 12% off. In amorphous InGaZnO₄, ZnGa₂O₄ and ZnAl₂O₄, seven separations of O 1s from a metal's line, less the same in that metal's own oxide, were 92% (0.23 eV) off in r²SCAN, which misses that bar, though the sources themselves scatter by 0.1 to 0.3 eV. The shifts of metal–metal bonds in GaSe and InSe had the right sign and were 33% too small, but are too few for a test. No shift at a vacancy or a hydride was checked.", "series": "XPS shifts: oxygen vacancies in amorphous In–Ga–Zn oxide (In:Ga:Zn = 1:3:2)", "cell": {"name": "cell 8, site 108", "atoms_with_no_defect": "In12 Ga36 Zn24 O96", "side_Å": 12.84, "film's_density_g/cm³": 5.48}, "charge": "+2", "metals_about_the_vacant_site_in_the_perfect_film": "InGa2Zn", "atoms_within_4_Å_of_the_defect_or_described_below,_by_their_numbers_in_this_cell,_xyz_in_Å": "the vacant site: 0.00 0.00 0.00; O 164: -0.70 1.24 -0.72; In 2: 0.99 1.89 0.25; Zn 56: 1.79 -0.95 -1.11; Ga 25: -0.43 -0.57 2.27; O 83: -1.97 -0.68 1.19; O 92: 0.75 0.81 2.15; Ga 34: -2.27 0.84 0.19; O 94: 0.18 -2.09 1.43; In 1: -1.09 -2.54 -0.27; O 121: 1.10 0.16 -2.68; O 107: 2.72 -0.84 0.60; O 125: 0.70 -2.48 -1.38; Zn 63: -0.36 1.53 -2.64; O 143: -1.76 -1.72 -2.13; Ga 43: 2.00 -2.31 1.50; O 122: -2.34 2.20 1.40; O 82: 3.07 1.87 0.85; O 72: -3.59 0.40 -1.01; O 141: 1.85 3.01 -1.31; O 78: 0.46 3.40 1.58; In 0: 0.05 -1.77 -3.37", "about_this_form": ["A wider search in r²SCAN has since found a lower form at this site and charge."], "atoms": [{"line": "O 1s of atom 83", "is": "the most changed O within 4 Å", "neighbours_(and_how_many_O_each_metal_has)": "Ga at 1.84 Å (4 O), Ga at 1.88 Å (4 O), Ga at 1.98 Å (5 O), In at 2.53 Å (6 O)", "from_the_defect_Å": 2.4, "in_the_perfect_film": "Ga at 1.88 Å (5 O), Ga at 1.92 Å (5 O), Ga at 1.93 Å (5 O), In at 2.39 Å (6 O)", "moved_from_there_Å": 0.15, "initial-state_shift_in_r²SCAN_eV": 0.72, "of_which_the_change_from_the_perfect_film_eV": 0.68, "shift_with_the_hole_eV": {"r²SCAN": 0.78, "LAK": 0.79, "HSE06": 0.83}}, {"line": "Zn 2p of atom 56", "is": "the most changed metal within 4 Å", "neighbours": "O at 1.90, 1.95, 1.96 and 2.05 Å; nearest metal Ga at 2.79 Å", "from_the_defect_Å": 2.31, "in_the_perfect_film": "O at 1.94, 2.02, 2.03, 2.04 and 2.20 Å; nearest metal Ga at 2.89 Å", "moved_from_there_Å": 0.28, "initial-state_shift_in_r²SCAN_eV": 0.3, "of_which_the_change_from_the_perfect_film_eV": 0.53, "shift_with_the_hole_eV": {"r²SCAN": 0.02, "LAK": -0.01, "HSE06": 0.01}}], "other_atoms_within_4_Å": {"columns": "the atom (and its neighbours), its distance from the defect in Å, its initial-state shift in r²SCAN, and the change in that from the perfect film, in eV", "rows": ["O 164 (InGaZn, was InGa2Zn) 1.59 0.26 0.58", "In 2 (5 O, was 6 O) 2.15 0.17 0.20", "Ga 25 (4 O, was 5 O) 2.38 0.23 0.29", "O 92 (In2Ga2) 2.42 0.79 0.58", "Ga 34 (4 O, was 5 O) 2.42 0.15 0.29", "O 94 (InGa2) 2.54 0.19 0.44", "In 1 (6 O) 2.78 0.12 0.08", "O 121 (InGaZn2) 2.90 0.32 0.04", "O 107 (InGaZn2) 2.91 0.32 0.39", "O 125 (In2Zn2) 2.92 -0.23 0.29", "Zn 63 (4 O) 3.07 0.19 0.01", "O 143 (In2Ga) 3.25 -0.14 0.04", "Ga 43 (4 O) 3.41 -0.11 0.18", "O 122 (Ga3) 3.50 0.21 0.56", "O 82 (In2GaZn) 3.69 0.00 0.19", "O 72 (Ga2Zn) 3.76 0.43 0.21", "O 141 (InGaZn) 3.76 -0.14 0.09", "O 78 (InGa2) 3.78 -0.04 -0.04", "In 0 (6 O) 3.80 -0.08 0.05"]}, "initial-state_shifts_in_r²SCAN_of_the_cell's_95_O": {"mean_change_from_the_perfect_film_of_the_13_within_4_Å_eV": 0.31, "greatest_eV": {"here": 0.94, "at_the_same_sites_in_the_perfect_film": 1.01}, "number_over_+0.8_eV": {"here": 2, "at_the_same_sites_in_the_perfect_film": 2}}, "rough_addition_to_the_shifts_beside_the_defect_if_it_were_alone,_with_no_background_or_free_carriers,_as_a_point_charge_in_the_film's_calculated_static_permittivity_eV": 0.46, "mean_seconds_for_one_hole_on_16_vCPUs,_with_the_last_two_starting_from_r²SCAN's_orbitals": {"the start in PBEsol": 304, "r²SCAN": 514, "LAK": 430, "HSE06": 2926}, "run_times": ["r²SCAN ground state, with core levels and field gradients, in VASP, 2 runs (167 to 168 atoms): 898 to 900 s each on 16 vCPUs (AMD EPYC, Intel Xeon).", "single points with a core hole in r²SCAN, then LAK, then HSE06, in VASP, 2 runs (167 atoms): 3,797 to 4,557 s each on 16 vCPUs (AMD EPYC).", "LAK ground state, with core levels and field gradients, in VASP (167 atoms): 855 s on 16 vCPUs (AMD EPYC).", "HSE06 ground state, with core levels and field gradients, in VASP (167 atoms): 2,511 s on 16 vCPUs (AMD EPYC)."]}